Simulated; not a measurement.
{"material": "YZn on Si(111)", "family": "metallic compounds on silicon and germanium", "design": {"semiconductor": "Si", "face": "(111)", "contact": "YZn"}, "name": "YZn on Si(111)", "semiconductor": "Si", "semiconductor_face": "(111)", "contact": "YZn", "contact_structure": "relaxed from COD 1541248", "contact_space_group": "Pm-3m", "spin": "none, so any magnetic order is left out", "terminating_element": null, "segregated_element": null, "method": "Periodic cells of alternating semiconductor and contact, each with two interfaces and its own orientation of the contact, which takes the strain. The learned potential PET-MAD chose each cell's endings and arrangement. Our DFT code then relaxed all but the semiconductor's middle in r²SCAN (PAW, 480 eV). A barrier joins r²SCAN's Fermi level to the bulk's HSE06 band edges through the electrostatic potential in that middle, with spin–orbit coupling in the valence edge. It and the interface energy are means of the cell's two interfaces. The interface energy is against the bulk semiconductor and the strained contact, whose strain energy is the learned potential's, at the chemical potentials given, which are in the middle of any range that is left free, and against the pure element for any added atoms. That with no reservoir has each cell at the potentials that favour it least, of those that the two crystals allow. A relaxation has settled once its forces are under 0.12 eV/Å and the next step promises under 0.03 eV, or once they are under 0.35 eV/Å and two steps have gained under 0.03 eV.", "check_against_measurements": {"summary": "This method failed its comparison with measurements on such contacts. Against published barriers of 12 compound contacts on Si and Ge, half of them sputtered nitrides and most with one reading, it was 0.30 eV off (root mean square). The difference between two contacts was 0.36 eV off, which is worse than the 0.26 eV of predicting none, and had the right sign in only 7 of 18 pairs that differ by 0.2 eV or more. Three of the nitrides, including the worst miss, had an amorphous layer at the interface, which the calculation lacks, but it fails without them too. SiGe and interface energies are unchecked. So these values are this method's, and aren't known to be a real contact's.", "properties": {}}, "notes": ["every interface is clean and at 0 K; the search lets the outer 3 to 4 Å of each crystal mix, which for a reactive metal can take up most or all of the contact, as that may be only 11 Å thick", "the search is short and can miss the lowest arrangement, and the barriers have no image lowering or band bending", "the k-mesh is shifted to leave out the zone's centre, so states at a band's very edge aren't sampled; a negative barrier means that the Fermi level lies in the band, and its size is rough", "VASP supplied the band edges' small steps from the k-mesh to the true extrema, and the spin–orbit shift"], "caution": "Some of these results are doubtful; see the notes after them.", "electron_barrier_eV": 0.22, "hole_barrier_eV": 0.9, "hse06_band_gap_eV": 1.12, "interface_energy_J_per_m2": -0.89, "interface_energy_with_no_reservoir_J_per_m2": -0.51, "values_are": "means over the cells", "cells_without_a_result": 0, "barrier_standard_error_eV": 0.2, "barrier_standard_error_is": "from the difference between a cell's two interfaces", "chemical_potentials_against_the_elements_eV": {"Si": 0.0, "Y": -0.41, "Zn": -0.41}, "cells": [{"contact_face": "(210)", "contact_strains_percent": [-3.5, -6.6], "area_angstrom2": 51.3, "formula": "Si57Y19Zn13", "electron_barrier_eV": 0.22, "hole_barrier_eV": 0.9, "interface_energy_J_per_m2": -0.89, "rough_electron_barriers_at_the_semiconductors_upper_and_lower_faces_from_the_field_in_its_middle_eV": [0.02, 0.42], "k_mesh": [4, 4, 1], "largest_force_eV_per_angstrom": 0.081, "relaxation_settled": true, "thickest_mixed_layer_angstrom": 2.4, "contact_atoms": 32, "contact_atoms_over_3.6_angstrom_from_the_semiconductors": 11, "structure_from_the_learned_potential": {"lattice_angstrom": [[0.0, 6.662, 0.0], [-7.693, 0.0, 0.0], [2.239, -0.013, 35.956]], "species": ["Zn", "Zn", "Y", "Y", "Si", "Zn", "Si", "Si", "Si", "Si", "Y", "Si", "Y", "Y", "Si", "Si", "Si", "Si", "Si", "Si", "Si", "Si", "Si", "Si", "Si", "Si", "Si", "Si", "Si", "Si", "Si", "Si", "Si", "Si", "Si", "Si", "Si", "Si", "Si", "Si", "Si", "Si", "Si", "Si", "Si", "Si", "Si", "Si", "Si", "Si", "Si", "Si", "Si", "Si", "Si", "Si", "Si", "Si", "Si", "Si", "Si", "Si", "Y", "Y", "Y", "Y", "Si", "Si", "Si", "Zn", "Zn", "Y", "Y", "Zn", "Zn", "Y", "Y", "Zn", "Zn", "Y", "Y", "Zn", "Zn", "Y", "Y", "Zn", "Zn", "Y", "Y"], "cartesian_positions_angstrom": [[-7.375, 3.296, -14.838], [-7.434, 5.76, -14.961], [-1.856, 1.125, -14.446], [-1.753, 4.446, -13.066], [-3.829, 6.54, -12.794], [-5.749, 3.539, -12.668], [-3.695, 2.262, -12.51], [-7.402, 6.502, -12.613], [-7.677, 2.195, -12.448], [-4.597, 5.062, -11.08], [-1.876, 0.818, -10.666], [-2.657, 3.755, -10.511], [-5.648, 1.12, -10.537], [-7.434, 4.429, -10.364], [-3.832, 6.66, -8.388], [-7.659, 0.014, -8.364], [-1.976, 3.341, -8.254], [-5.749, 3.288, -8.327], [-1.92, 1.083, -7.473], [-3.895, 4.47, -7.46], [-5.742, 1.101, -7.441], [-7.671, 4.436, -7.45], [-5.77, 1.11, -5.104], [0.0, 4.442, -5.104], [-1.923, 1.11, -5.104], [-3.846, 4.442, -5.104], [-3.846, 2.221, -4.318], [-5.77, 5.552, -4.318], [0.0, 2.221, -4.318], [-1.923, 5.552, -4.318], [-3.846, 2.221, -1.963], [-5.77, 5.552, -1.963], [0.0, 2.221, -1.963], [-1.923, 5.552, -1.963], [-1.923, 3.331, -1.178], [-3.846, 6.662, -1.178], [-5.77, 3.331, -1.178], [0.0, 6.662, -1.178], [-1.923, 3.331, 1.178], [-3.846, 6.662, 1.178], [-5.77, 3.331, 1.178], [0.0, 6.662, 1.178], [0.0, 4.442, 1.963], [-1.923, 1.11, 1.963], [-3.846, 4.442, 1.963], [-5.77, 1.11, 1.963], [0.0, 4.442, 4.318], [-1.923, 1.11, 4.318], [-3.846, 4.442, 4.318], [-5.77, 1.11, 4.318], [-5.77, 5.552, 5.104], [0.0, 2.221, 5.104], [-1.923, 5.552, 5.104], [-3.846, 2.221, 5.104], [-5.776, 5.504, 7.449], [-1.919, 5.605, 7.471], [-7.691, 2.195, 7.448], [-3.844, 2.231, 7.487], [-1.88, 3.388, 8.213], [-3.91, 6.654, 8.279], [-5.808, 3.288, 8.296], [-7.634, 6.649, 8.302], [-1.956, 1.131, 10.026], [-3.837, 4.33, 10.196], [-5.729, 1.117, 10.47], [-7.615, 4.527, 10.404], [-2.173, 5.728, 12.042], [-1.846, 3.335, 12.079], [-3.611, 1.735, 12.259], [-5.248, 5.717, 12.646], [-5.578, 3.232, 12.683], [-0.802, 1.18, 13.52], [-0.089, 4.574, 13.982], [-2.976, 5.818, 14.395], [-2.935, 3.136, 14.387], [-5.242, 1.18, 14.717], [-5.097, 4.519, 16.061], [-7.487, 2.519, 16.258], [-7.513, 6.501, 16.273], [-2.554, 1.148, 16.813], [-1.844, 4.479, 16.955], [-3.844, 3.146, 18.758], [-3.854, 5.82, 18.739], [-6.021, 1.144, 18.382], [-6.694, 4.443, 19.0], [-1.159, 2.424, 19.13], [-1.103, 6.571, 19.046], [-3.283, 1.2, 21.191], [-2.22, 4.578, 20.878]]}, "structure_relaxed_in_r2scan": {"lattice_angstrom": [[0.0, 6.662, 0.0], [-7.693, 0.0, 0.0], [2.239, -0.079, 35.893]], "species": ["Zn", "Zn", "Y", "Y", "Si", "Zn", "Si", "Si", "Si", "Si", "Y", "Si", "Y", "Y", "Si", "Si", "Si", "Si", "Si", "Si", "Si", "Si", "Si", "Si", "Si", "Si", "Si", "Si", "Si", "Si", "Si", "Si", "Si", "Si", "Si", "Si", "Si", "Si", "Si", "Si", "Si", "Si", "Si", "Si", "Si", "Si", "Si", "Si", "Si", "Si", "Si", "Si", "Si", "Si", "Si", "Si", "Si", "Si", "Si", "Si", "Si", "Si", "Y", "Y", "Y", "Y", "Si", "Si", "Si", "Zn", "Zn", "Y", "Y", "Zn", "Zn", "Y", "Y", "Zn", "Zn", "Y", "Y", "Zn", "Zn", "Y", "Y", "Zn", "Zn", "Y", "Y"], "cartesian_positions_angstrom": [[-7.38, 3.318, -14.868], [-7.435, 5.835, -14.988], [-1.885, 1.126, -14.391], [-1.74, 4.422, -13.128], [-3.776, 6.535, -12.744], [-5.717, 3.416, -12.609], [-3.631, 2.265, -12.384], [-7.368, 6.513, -12.635], [-7.702, 2.18, -12.429], [-4.618, 5.02, -11.12], [-1.854, 0.762, -10.641], [-2.591, 3.908, -10.53], [-5.633, 1.074, -10.541], [-7.425, 4.44, -10.387], [-3.829, 6.651, -8.382], [-7.662, -0.005, -8.348], [-1.977, 3.337, -8.277], [-5.746, 3.276, -8.327], [-1.927, 1.074, -7.466], [-3.891, 4.457, -7.463], [-5.741, 1.088, -7.437], [-7.672, 4.417, -7.448], [-5.77, 1.11, -5.104], [0.0, 4.442, -5.104], [-1.923, 1.11, -5.104], [-3.846, 4.442, -5.104], [-3.846, 2.221, -4.318], [-5.77, 5.552, -4.318], [0.0, 2.221, -4.318], [-1.923, 5.552, -4.318], [-3.846, 2.221, -1.963], [-5.77, 5.552, -1.963], [0.0, 2.221, -1.963], [-1.923, 5.552, -1.963], [-1.923, 3.331, -1.178], [-3.846, 6.662, -1.178], [-5.77, 3.331, -1.178], [0.0, 6.662, -1.178], [-1.923, 3.331, 1.178], [-3.846, 6.662, 1.178], [-5.77, 3.331, 1.178], [0.0, 6.662, 1.178], [0.0, 4.442, 1.963], [-1.923, 1.11, 1.963], [-3.846, 4.442, 1.963], [-5.77, 1.11, 1.963], [0.0, 4.442, 4.318], [-1.923, 1.11, 4.318], [-3.846, 4.442, 4.318], [-5.77, 1.11, 4.318], [-5.77, 5.552, 5.104], [0.0, 2.221, 5.104], [-1.923, 5.552, 5.104], [-3.846, 2.221, 5.104], [-5.782, 5.505, 7.45], [-1.938, 5.602, 7.471], [-7.692, 2.2, 7.454], [-3.846, 2.234, 7.482], [-1.877, 3.387, 8.245], [-3.925, 6.657, 8.298], [-5.811, 3.29, 8.323], [-7.64, 6.634, 8.317], [-1.963, 1.127, 10.067], [-3.85, 4.319, 10.282], [-5.76, 1.087, 10.59], [-7.581, 4.495, 10.512], [-2.198, 5.795, 12.079], [-1.842, 3.371, 12.106], [-3.544, 1.746, 12.314], [-5.155, 5.68, 12.766], [-5.571, 3.181, 12.754], [-0.744, 1.225, 13.482], [-0.074, 4.64, 14.001], [-2.918, 5.816, 14.428], [-2.882, 3.126, 14.431], [-5.187, 1.177, 14.825], [-5.064, 4.499, 16.03], [-7.472, 2.518, 16.252], [-7.501, 6.512, 16.286], [-2.48, 1.144, 16.835], [-1.822, 4.472, 16.919], [-3.832, 3.166, 18.725], [-3.854, 5.831, 18.686], [-6.034, 1.183, 18.414], [-6.739, 4.47, 18.935], [-1.169, 2.467, 19.166], [-1.117, 6.559, 19.066], [-3.235, 1.202, 21.178], [-2.338, 4.619, 20.958]]}}], "notes_on_the_results": {"notes": ["at electron barriers under 0.11 eV the Fermi level is inside r²SCAN's own conduction band, whose electrons may hold the barrier up", "in its cell the two crystals have mixed, so the interface isn't abrupt: the barrier there is that of the mixed layer found, and not of the contact's own crystal and face, and the interface energy includes the heat of that reaction, as far as this thin cell and short search let it go", "the search could add or remove atoms at the chemical potentials given, as if from a reservoir, and the interface energy includes what that gained; had the two crystals been their only source, with pure elements left over, the same cells would give −0.51 J/m², or less if those elements reacted in turn"]}, "run_times": ["structure search with the learned potential PET-MAD, 5 runs (89 to 167 atoms): 524 to 811 s each on 16 vCPUs (AMD EPYC).", "r²SCAN relaxation in our DFT code (89 atoms): 52 s on 16 vCPUs (AMD EPYC).", "r²SCAN single point in our DFT code (89 atoms): 114 s on 16 vCPUs (AMD EPYC)."]}